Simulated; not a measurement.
{"formula": "YAlO3", "space_group": "Pnma", "property": "vacancy", "of": {"defect": "Y vacancy", "charge": 0}, "method": {"name": "r²SCAN supercell, relaxed in a fixed cell", "program": "dft", "known_error": "In 25 pure metals the vacancy's energy was 0.3 eV from the measured one on average and up to 1.1 eV off, and five vacancies other than O's in compounds with a gap were 0.2 to 1.1 eV too low; no alloy or metallic compound was checked, and of magnetic compounds only two oxides, whose O vacancies were 0.3 and 0.9 eV too high."}, "notes": ["It is in a supercell of 80 atoms that repeats every 10.4 Å.", "In the compound the chemical potential of Y is at most its element's, and wherever it is lower, the vacancy costs less by as much.", "Only the neutral defect was calculated, though in a crystal with a gap a charged one may cost less.", "The remaining notes are on the crystal's structure and ground state.", "The gap in r²SCAN is typically 20 to 30% too narrow, by our tests."], "caution": "Some of these results are doubtful; see the notes after them.", "values": {"formation_energy_with_its_atom_put_in_its_element_eV": 13.98, "the_same_with_no_atom_moved_eV": 15.21, "element_as": "hcp Y (space group P6_3/mmc, ferromagnetic in r²SCAN, unlike the real metal; the moments lower that metal by about 40 meV per Y atom)", "change_of_net_moment_muB": 3.0}, "structure": {"cell": {"a": 5.326, "b": 7.378, "c": 5.18}, "sites": [["Y", "4c", 0.0528, 0.25, 0.4879], ["Al", "4a", 0, 0, 0], ["O", "4c", 0.4783, 0.25, 0.584], ["O", "8d", 0.2066, 0.5443, 0.7063]], "relaxed_in": "r²SCAN", "starting_structure": "a calculated one from the Materials Project"}, "ground_state": {"method": "r²SCAN", "program": "dft", "energy_above_hull_meV_per_atom": 0, "magnetic_order": "none"}, "notes_on_the_results": {"notes": ["Relaxing moves the nearest atoms: 8 O by 0.13 Å outwards on average.", "The crystal's gap in r²SCAN is 6.26 eV, and the vacancy leaves 3.0 empty states in it, about 0.5 eV above the valence band.", "Many real oxides, nitrides and halides trap a hole on one or two anions beside a cation's vacancy, and a functional without exact exchange tends to spread it. So such a vacancy's empty levels may lie much deeper in the gap, and nothing here shows that it is a shallow acceptor.", "A learned potential (PET-OMat) gave DFT its first guess. It also pushed the atoms around this vacancy to look for other minima, and the lowest that it reached in that way led DFT to a higher form. Four further starting structures for DFT had a new bond between two of the vacancy's anions. Those gave no clearly lower form. Also relaxed: the same site from a pushed guess, 0.54 eV higher (its largest move is O's 0.86 Å and its shortest new contact is O–O at 1.34 Å); the same site from a starting structure with bonded anions, 0.68 eV higher (its largest move is O's 1.10 Å and its shortest new contact is O–O at 1.51 Å); the same site from a starting structure with bonded anions, 1.00 eV higher (its largest move is O's 1.15 Å and its shortest new contact is O–O at 1.51 Å); the same site from a starting structure with bonded anions, 1.17 eV higher; the same site from a starting structure with bonded anions, 1.20 eV higher."]}, "run_times": {"this_property": ["The learned potential PET-OMat, relaxations of a supercell with a vacancy (79 atoms, 1 defect position): 73 s on 16 vCPUs (Intel Xeon).", "r²SCAN relaxation in a fixed cell, 13 runs (8 k-points): from 19 s (80 atoms, 5 steps) to 2.1 min (79 atoms, spin-polarised, 15 steps) on 16 vCPUs (AMD EPYC), summing to 14 min.", "r²SCAN single point, 16 runs (79 atoms, spin-polarised): from 26 s (8 k-points) to 57 s (3×3×3 k-mesh) on 16 vCPUs (AMD EPYC), summing to 10 min.", "r²SCAN single point, 2 runs (20 atoms): 4 s (32 k-points) and 6 s (108 k-points) on 4 vCPUs (AMD EPYC).", "Together these used 6.8 vCPU-hours.", "Its runs, timed or not, include those on the perfect crystal, but not any shared ones behind its element's energy."]}}